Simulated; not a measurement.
{"material": "amorphous SiO₂/largely crystalline HfO₂ with an oxide layer of 75% Dy and 25% Rb", "family": "dipole layers between amorphous silica and largely crystalline hafnia", "design": {"dopant": "Rb", "codopant": "Dy", "share": 75}, "added_cations_1e14_per_cm2": {"Dy": 5.44, "Rb": 1.81}, "method": "Learned potentials made this structure. NEP89 quenched the two films, and PET-MAD relaxed them, and then, with every mass set to 25 u, melted the middle of the stack at 5000 K, held it at 3200 K for 4.5 ps, cooled it to 1400 K in 9 ps and then to 100 K, and relaxed it. r²SCAN in our DFT code at 500 eV (PAW, Γ point, dipole correction) then relaxed it for up to 12 steps, towards 0.12 eV/Å. Atoms tagged 0 stayed where the potentials put them, and those tagged 2 moved as one body. The undoped stacks' and crystalline oxides' values were calculated beforehand in our DFT code, with the same PAW files. A threshold shift is the vacuum step of a blank, which is the same stack with a layer of HfO₂, less this stack's. The learned potential is poor for open 4f shells, so it melted Y in place of Dy, and only the DFT relaxation tells the two apart. There Dy is trivalent, with its 4f electrons held in the core, so their levels are left out of the gap.", "check_against_measurements": "This method missed its check: for six elements, differences between mean shifts were 0.32 V off, where 0.25 was allowed and predicting no change gives 0.44. That supports a large change's direction, and not its size. The other quantities are unchecked. Measured with Dy alone, in other stacks: about −0.25 V from a 1 nm cap, of which an unknown share reached the interface (Van Elshocht et al., Journal of Vacuum Science and Technology B 27, 209, 2009). No measured shift was compared for Rb.", "limits": "There is no silicon channel, gate metal or fixed charge, and the layer was put at the interface by hand. The potentials have no explicit long-range electrostatics. PET-MAD's energies favour large dipoles more than r²SCAN's do, so it probably exaggerates differences between layers. The slab's free faces can set its gap. The melt's height is fixed by an assumed volume for each oxide, which the added thickness mostly repeats.", "note": "This is one small glass. Its step scatters from glass to glass by 0.6 to 1.2 V, depending on the layer, so only the mean of many is a prediction. A state's shares are as our DFT code divides it among the atoms, and another division would give other shares.", "caution": "Some of these results are doubtful; see the notes after them.", "zero_of_the_shifts": "The blank only adds HfO₂ to HfO₂, which should shift nothing, yet its vacuum step lies 0.26 ± 0.05 V from that of the stack with no layer, for an unknown cause. So the zero of these shifts is unsure by about that much, and those from the blank were mostly more negative than the measured ones.", "threshold_shift_of_all_cells_V": {"mean": -0.789, "standard_error": 0.092, "cells": 127, "mean_from_the_stack_with_no_layer": -0.521}, "r2SCAN": {"vacuum_step_hafnia_less_silica_eV": -1.515, "slab_gap_eV": 3.742, "highest_filled_state_shares": {"O": 0.93, "Si": 0.04, "Hf": 0.0, "Dy": 0.01, "Rb": 0.01}, "lowest_empty_state_shares": {"O": 0.39, "Si": 0.0, "Hf": 0.61, "Dy": 0.0, "Rb": 0.0}, "threshold_shift_V": -0.31, "largest_force_left_eV_per_angstrom": 1.195, "dopants": {"Dy": {"effective_coordination_number": 5.22, "oxygen_bond_angstrom": 2.231, "share_of_its_oxygens_on_Si": 0.44, "share_of_its_oxygens_on_Hf": 0.59}, "Rb": {"effective_coordination_number": 6.31, "oxygen_bond_angstrom": 2.938, "share_of_its_oxygens_on_Si": 0.62, "share_of_its_oxygens_on_Hf": 0.38}}, "Si_O_Si_bridges": 42, "oxygens_on_one_Si": 12, "O_O_bonds": 0}, "structure_from_the_learned_potentials": {"cell_angstrom": [10.5, 10.5, 29.0], "elements": "O Si O O O O O O Si Si O O O Si O O O Si O O Si O O O Si Si O Si Si Si Si O O O O O O Si Si O Si O Si O O O O O Si Si O O O Si O O O Si O O Si O Si O O Si Si O O O O O Hf O O O Hf O O O O O O O O O Hf O Hf O O O O O O O Hf O O O O O Hf O Hf O O O Hf O Hf Hf Hf O O O Hf O Hf Hf O O O Hf Hf O Hf O Hf O O Hf O O O Hf O Hf Hf Hf O Hf O O O O O Dy Dy Rb Dy Dy O Dy O O O Rb Dy O O O", "tags": "110000110001111101010001101100011000100010010101110001001001010101101000212111222211222212122122111221111212222212121111211221222122111112122111111111111111111111", "positions_angstrom": [[10.423, 6.517, 11.569], [0.823, 1.103, 9.251], [7.84, 9.416, 5.577], [8.157, 5.403, 7.366], [1.144, 0.239, 5.824], [3.814, 4.537, 5.564], [6.422, 8.941, 10.24], [6.619, 0.941, 9.673], [5.002, 1.686, 6.099], [2.759, 5.348, 6.527], [5.724, 2.92, 5.353], [1.02, 2.112, 13.03], [2.43, 4.34, 14.564], [3.221, 10.262, 10.792], [7.113, 4.755, 14.56], [5.852, 4.416, 12.248], [7.448, 3.324, 8.875], [9.465, 5.237, 11.345], [1.737, 1.59, 7.946], [4.246, 10.244, 9.52], [8.158, 5.497, 5.738], [0.932, 2.723, 5.626], [3.029, 6.828, 5.945], [9.189, 5.047, 9.754], [10.297, 8.145, 11.697], [9.995, 9.21, 8.629], [9.963, 8.592, 10.137], [10.357, 2.319, 11.896], [6.322, 9.556, 6.143], [4.019, 7.942, 6.561], [8.679, 4.283, 8.416], [5.108, 5.615, 9.991], [8.024, 5.71, 12.062], [1.177, 5.092, 6.426], [6.14, 9.698, 7.761], [0.122, 8.522, 5.581], [3.451, 9.107, 14.012], [4.744, 5.787, 8.423], [5.435, 4.437, 5.808], [9.903, 0.354, 8.679], [4.784, 4.306, 10.991], [5.652, 0.36, 5.482], [0.051, 3.935, 6.203], [3.392, 4.052, 11.673], [9.838, 3.474, 7.598], [5.17, 3.042, 10.049], [8.956, 8.503, 7.617], [1.747, 0.068, 10.126], [2.631, 8.319, 12.891], [6.176, 2.344, 9.006], [4.578, 7.365, 7.997], [5.369, 8.294, 5.729], [9.338, 4.465, 5.25], [6.761, 5.412, 13.164], [8.583, 6.984, 5.338], [2.973, 9.179, 6.47], [0.401, 2.257, 10.306], [1.333, 9.26, 6.427], [5.412, 1.902, 7.644], [3.634, 0.843, 11.9], [9.041, 8.372, 5.995], [6.974, 2.41, 16.433], [1.845, 1.586, 6.326], [9.001, 8.572, 12.541], [5.596, 4.886, 7.37], [2.874, 5.873, 14.875], [5.831, 10.052, 9.291], [3.397, 1.702, 5.916], [1.049, 8.695, 12.577], [3.217, 5.222, 8.109], [0.969, 8.95, 7.984], [6.674, 5.241, 5.109], [6.428, 7.797, 23.465], [6.635, 4.514, 17.999], [10.385, 6.058, 23.838], [2.013, 6.127, 16.288], [5.475, 0.814, 16.276], [9.234, 2.612, 20.206], [2.327, 9.554, 23.885], [5.132, 9.546, 23.834], [2.645, 4.299, 22.061], [10.426, 4.31, 21.875], [4.011, 9.574, 20.067], [9.251, 0.988, 18.144], [2.327, 6.049, 23.879], [7.901, 0.8, 22.074], [6.427, 0.798, 23.461], [7.573, 9.551, 23.891], [0.074, 4.274, 19.732], [10.432, 0.801, 21.878], [6.548, 5.996, 20.08], [10.377, 2.562, 23.829], [2.651, 0.799, 22.07], [4.091, 7.622, 18.195], [5.182, 7.791, 21.876], [7.904, 7.804, 22.08], [3.081, 9.533, 18.244], [1.271, 6.013, 19.95], [6.158, 6.94, 13.316], [5.174, 4.296, 21.868], [2.321, 2.554, 23.88], [1.805, 2.3, 16.654], [5.436, 0.796, 19.762], [9.61, 9.543, 20.116], [2.637, 2.503, 18.433], [10.434, 7.815, 21.885], [2.58, 6.787, 13.54], [7.898, 4.305, 22.068], [3.765, 6.048, 22.351], [7.568, 2.551, 23.88], [9.016, 6.054, 22.364], [1.177, 4.303, 23.458], [2.668, 6.114, 18.43], [5.18, 0.793, 21.873], [1.633, 8.087, 18.537], [5.13, 6.042, 23.83], [5.445, 7.734, 19.722], [9.131, 1.388, 12.195], [0.079, 7.664, 19.743], [7.931, 6.006, 18.602], [5.126, 2.549, 23.827], [6.536, 2.569, 19.742], [6.552, 9.472, 20.013], [1.183, 7.804, 23.468], [1.178, 0.803, 23.463], [9.243, 5.986, 20.222], [3.767, 9.55, 22.357], [7.573, 6.047, 23.889], [9.011, 2.554, 22.355], [3.983, 5.986, 20.151], [10.383, 9.562, 23.849], [3.762, 2.55, 22.35], [4.034, 2.574, 20.233], [4.432, 6.02, 15.344], [6.642, 0.602, 18.076], [7.862, 2.54, 18.2], [9.235, 4.256, 18.083], [6.423, 4.298, 23.456], [10.492, 0.956, 19.741], [9.02, 9.554, 22.369], [2.652, 7.802, 22.073], [5.291, 4.285, 19.707], [1.437, 4.373, 18.158], [9.335, 7.54, 18.198], [6.772, 7.607, 18.085], [4.652, 2.233, 15.095], [4.162, 1.093, 18.15], [5.584, 4.107, 15.969], [3.07, 2.524, 13.175], [10.047, 0.019, 14.321], [8.04, 9.452, 18.409], [5.051, 8.266, 15.111], [1.247, 2.603, 19.928], [0.886, 4.035, 16.082], [1.652, 0.398, 18.751], [4.125, 9.696, 16.554], [3.973, 4.242, 18.099], [6.583, 1.406, 12.577], [7.258, 7.832, 11.682], [9.986, 3.941, 12.075], [6.426, 9.972, 15.221], [3.278, 8.708, 11.431]]}, "structure_after_r2SCAN": {"cell_angstrom": [10.5, 10.5, 29.0], "elements": "O Si O O O O O O Si Si O O O Si O O O Si O O Si O O O Si Si O Si Si Si Si O O O O O O Si Si O Si O Si O O O O O Si Si O O O Si O O O Si O O Si O Si O O Si Si O O O O O Hf O O O Hf O O O O O O O O O Hf O Hf O O O O O O O Hf O O O O O Hf O Hf O O O Hf O Hf Hf Hf O O O Hf O Hf Hf O O O Hf Hf O Hf O Hf O O Hf O O O Hf O Hf Hf Hf O Hf O O O O O Dy Dy Rb Dy Dy O Dy O O O Rb Dy O O O", "tags": "110000110001111101010001101100011000100010010101110001001001010101101000212111222211222212122122111221111212222212121111211221222122111112122111111111111111111111", "positions_angstrom": [[10.089, 6.55, 11.653], [0.757, 1.16, 9.191], [7.84, 9.416, 5.577], [8.157, 5.403, 7.366], [1.144, 0.239, 5.824], [3.814, 4.537, 5.564], [6.054, 9.006, 10.346], [6.561, 0.882, 9.63], [5.002, 1.686, 6.099], [2.759, 5.348, 6.527], [5.724, 2.92, 5.353], [0.729, 2.042, 12.904], [2.398, 4.034, 13.887], [3.086, 10.04, 10.44], [6.851, 4.999, 14.56], [5.436, 4.421, 12.414], [7.448, 3.324, 8.875], [9.297, 5.199, 11.347], [1.737, 1.59, 7.946], [4.067, 10.232, 9.156], [8.158, 5.497, 5.738], [0.932, 2.723, 5.626], [3.029, 6.828, 5.945], [9.21, 5.023, 9.745], [10.103, 8.187, 11.678], [9.995, 9.21, 8.629], [9.823, 8.54, 10.086], [10.132, 2.33, 11.733], [6.322, 9.556, 6.143], [4.019, 7.942, 6.561], [8.679, 4.283, 8.416], [5.134, 5.59, 9.985], [7.763, 5.45, 11.9], [1.177, 5.092, 6.426], [6.14, 9.698, 7.761], [0.122, 8.522, 5.581], [3.548, 8.583, 13.329], [4.744, 5.787, 8.423], [5.435, 4.437, 5.808], [9.903, 0.354, 8.679], [4.672, 4.273, 10.923], [5.652, 0.36, 5.482], [0.051, 3.935, 6.203], [3.145, 3.91, 11.171], [9.838, 3.474, 7.598], [5.287, 3.002, 10.122], [8.956, 8.503, 7.617], [1.595, 0.105, 10.078], [2.495, 8.025, 12.311], [6.198, 2.317, 9.001], [4.578, 7.365, 7.997], [5.369, 8.294, 5.729], [9.338, 4.465, 5.25], [6.547, 5.456, 13.077], [8.583, 6.984, 5.338], [2.973, 9.179, 6.47], [0.332, 2.349, 10.222], [1.333, 9.26, 6.427], [5.412, 1.902, 7.644], [3.642, 0.437, 11.625], [9.041, 8.372, 5.995], [6.432, 2.166, 15.417], [1.845, 1.586, 6.326], [8.763, 8.684, 12.407], [5.596, 4.886, 7.37], [2.565, 5.645, 14.027], [5.673, 10.061, 9.233], [3.397, 1.702, 5.916], [0.942, 8.667, 12.417], [3.217, 5.222, 8.109], [0.969, 8.95, 7.984], [6.674, 5.241, 5.109], [5.723, 7.549, 22.363], [5.976, 4.168, 17.04], [9.679, 5.811, 22.736], [1.482, 5.935, 15.228], [4.984, 0.565, 15.48], [8.554, 2.336, 19.108], [1.621, 9.307, 22.784], [4.426, 9.298, 22.733], [1.94, 4.052, 20.96], [9.72, 4.062, 20.773], [3.314, 9.336, 19.02], [8.682, 0.774, 16.997], [1.622, 5.801, 22.778], [7.195, 0.552, 20.972], [5.721, 0.55, 22.36], [6.867, 9.303, 22.79], [-0.58, 4.046, 18.61], [9.726, 0.554, 20.776], [5.899, 5.782, 18.943], [9.671, 2.314, 22.727], [1.945, 0.552, 20.968], [3.457, 7.364, 17.078], [4.476, 7.544, 20.775], [7.198, 7.557, 20.979], [2.425, 9.284, 17.229], [0.569, 5.766, 18.825], [6.106, 7.023, 12.983], [4.469, 4.048, 20.767], [1.615, 2.306, 22.778], [1.314, 1.963, 15.583], [4.792, 0.607, 18.748], [8.948, 9.301, 18.983], [1.992, 2.296, 17.385], [9.728, 7.568, 20.784], [2.288, 6.435, 12.638], [7.192, 4.058, 20.967], [3.06, 5.801, 21.25], [6.862, 2.303, 22.778], [8.31, 5.807, 21.263], [0.472, 4.055, 22.356], [1.997, 5.858, 17.348], [4.475, 0.545, 20.772], [0.979, 7.851, 17.474], [4.424, 5.794, 22.728], [4.797, 7.476, 18.628], [8.846, 1.492, 11.925], [-0.64, 7.433, 18.62], [7.289, 5.742, 17.41], [4.42, 2.302, 22.726], [5.868, 2.379, 18.832], [5.866, 9.181, 18.809], [0.478, 7.557, 22.366], [0.472, 0.556, 22.361], [8.542, 5.774, 19.099], [3.061, 9.302, 21.255], [6.867, 5.8, 22.788], [8.305, 2.307, 21.253], [3.292, 5.746, 19.069], [9.677, 9.315, 22.747], [3.056, 2.302, 21.249], [3.329, 2.345, 19.17], [4.06, 5.821, 14.592], [6.117, 0.529, 17.232], [7.242, 2.347, 17.243], [8.562, 4.041, 17.064], [5.718, 4.051, 22.355], [9.827, 0.692, 18.621], [8.314, 9.307, 21.267], [1.946, 7.554, 20.972], [4.634, 4.051, 18.656], [0.795, 4.101, 17.009], [8.672, 7.299, 17.043], [6.078, 7.316, 16.887], [4.185, 1.887, 14.204], [3.622, 0.97, 17.112], [4.917, 3.818, 15.081], [2.835, 2.228, 12.499], [9.887, -0.022, 14.296], [7.353, 9.228, 17.102], [4.883, 7.847, 14.866], [0.555, 2.369, 18.836], [0.48, 3.643, 14.775], [1.035, 0.183, 17.67], [3.656, 9.506, 15.704], [3.349, 4.001, 17.012], [6.431, 0.764, 12.45], [7.24, 7.689, 11.308], [9.941, 3.975, 12.146], [6.298, 9.609, 15.023], [2.902, 8.428, 10.774]]}, "notes_on_the_results": {"known_limit": "Where our DFT code holds a lanthanide's 4f shell in the core, it uses pslibrary's PAW files with an added f projector. That projector was set by agreement with VASP, so a repeat in VASP isn't wholly independent. "}, "run_times": ["melt and quench of 2 cells with the learned potential PET-MAD, 64 runs (162 atoms): 2,013 to 7,165 s each on 4 vCPUs (AMD EPYC, Intel Xeon).", "r²SCAN relaxation in our DFT code, 127 runs (162 atoms): 134 to 1,082 s each on 16 vCPUs (AMD EPYC, Intel Xeon).", "HSE06 single point in our DFT code, 4 runs (162 atoms): 441 to 840 s each on 16 vCPUs (AMD EPYC, Intel Xeon)."]}